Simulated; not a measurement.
{"property": "how strain changes a hop's barrier", "host": "zinc-blende BAs", "formula": "BAs", "defect": "an interstitial Cr", "symbol": "Cr_i", "method": "Plane-wave PAW DFT, in a supercell of 256 sites with one k-point away from Γ, Gaussian smearing of 0.01 eV and no symmetry, at 0 K and without vibrations, dispersion or spin–orbit coupling. The starts are the lowest form and the highest saddle of the lowest path for long-range travel that a search with elastic bands had found in r²SCAN, without strain and with an older build. r²SCAN relaxed the atoms to 0.005 eV/Å without strain, and to 0.01 at each strain of the series. The saddle, to twice those forces, came from a minimum-mode search that tested its curvature and order once but not its ends, and was mostly followed by relaxations across that mode and our own Newton steps along it. HSE06 and PBEsol each moved the atoms again, without strain. Each method has its own lattice and elastic constants, and its cutoff's middle is 570 eV in r²SCAN, 390 eV in HSE06 and 390 eV in PBEsol. Each relaxed cell was searched for lower electronic states, with an open shell's net spin held. A strained one starts from the unstrained structure and magnetic order, so another form may come lower under strain. Dipoles come from the stress less the perfect supercell's, averaged over the defect's own symmetry. Charged formation energies have Kumagai and Oba's correction, with r²SCAN's static permittivity and its slope in the strain. Their dipoles take the band edge's own slope, in place of the program's estimated offset. A barrier is a plain difference of energies.", "known_error": "This kind missed its check against measurements. The main methods missed five measured migration volumes, all small, by 93% of their mean size on average. Only one was in a host with a gap, germanium, where r²SCAN has the right sign but over twice the size. No saddle's anisotropy was checked. A migration volume can depend on the supercell's size, mostly in oxides and Ge. In r²SCAN a larger supercell changed 13 of 77 migration volumes by over 10% and 0.5 Å³, with a median of 19% among those. Ten of them were among the 32 in oxides, and two among the five in Ge.", "definitions": "Strain and stress are positive in tension. The conventional cell's a lies along x and its b in the plane of x and y, and tensors are listed as xx, yy, zz, yz, xz and xy. The elastic dipole is minus the formation energy's slope in the strain, with the atoms' chemical potentials fixed. The relaxation volume is that energy's slope in the pressure, where 1 Å³ is 6.24 meV/GPa. It's the crystal's change of volume at a fixed number of sites. An atom's listed neighbours are only its nearest, and may leave out bonds that are over about a tenth longer. A charged defect's values depend on where its electrons go, and have the Fermi level tied to the valence band's top unless they name the conduction band. Where a strain splits either edge, dipoles and slopes take its mean. The barrier is the saddle's energy over the lowest form's, which needn't lie beside it, and leaves out the defect's formation. The migration dipole is the saddle's less the mean over the lowest form's orientations, and a positive migration volume means that pressure raises the barrier. Under biaxial strain the crystal is a film on the named plane with a free face, and under uniaxial stress a bar along the named direction with free sides, both by linear elasticity. Slopes are for the printed orientation under each equivalent plane or direction. The series takes at each sign the one that lowers the energy most, as if the defect could turn, and does so for the form and the saddle separately, so it gives the easiest copy of this hop, which needn't be enough for long-range travel. The barrier's slopes hold only while a strain splits the lowest form's orientations by less than kT.", "notes": ["This charge needn't be the stable one at a given Fermi level."], "host_crystal": {"space_group": "F-43m", "a_b_c_Å": {"r²SCAN": [4.784, 4.784, 4.784], "HSE06": [4.771, 4.771, 4.771], "PBEsol": [4.768, 4.768, 4.768]}, "volume_per_atom_Å3": {"r²SCAN": 13.69, "HSE06": 13.58, "PBEsol": 13.55}, "bulk_modulus_GPa": {"r²SCAN": 141, "HSE06": 146, "PBEsol": 140}, "elastic_constants_in_r²SCAN_GPa": {"C11": 289, "C12": 66, "C44": 157}, "band_gap_eV": {"r²SCAN": 1.38, "HSE06": 1.82, "PBEsol": 1.08}, "gap_under_pressure_meV_per_GPa": {"r²SCAN": -7.1, "HSE06": -6.7, "PBEsol": -7.1}}, "lowest_form": {"charge": 1, "net_spin_μB": 5, "structure_in_r²SCAN": {"point_group_within_0.04_Å": "-43m", "in_words": "One Cr lies between the sites, with 4 B at 2.17 Å and 6 As at 2.50 Å. The largest moments, in μB, are 3.22 on Cr, 0.11 on As, 0.11 on As and 0.11 on As.", "nearest_atoms_Å": ["Cr 0.00 0.00 0.00", "B 1.25 1.25 1.25", "B 1.25 -1.25 -1.25", "B -1.25 1.25 -1.25", "B -1.25 -1.25 1.25", "As 0.00 0.00 2.50", "As 0.00 0.00 -2.50", "As 0.00 -2.50 0.00", "As 2.50 0.00 0.00", "As -2.50 0.00 0.00", "As 0.00 2.50 0.00"]}, "Bader_charges_and_volumes_in_r²SCAN": "Cr +0.86 e and 9.3 Å³; the perfect host's As -0.22 e and 18.7 Å³; the perfect host's B +0.22 e and 8.7 Å³", "elastic_dipole_eV": {"r²SCAN": [13.1, 13.1, 13.1, 0.0, 0.0, 0.0], "HSE06": [13.8, 13.8, 13.8, 0.0, 0.0, 0.0], "PBEsol": [11.4, 11.4, 11.4, 0.0, 0.0, 0.0]}, "relaxation_volume_Å3": {"r²SCAN": 14.9, "HSE06": 15.1, "PBEsol": 13.0}, "relaxation_volume_with_the_Fermi_level_at_the_conduction_band_Å3": {"r²SCAN": 13.8, "HSE06": 14.1, "PBEsol": 11.8}}, "saddle": {"charge": 1, "net_spin_μB": 5, "structure_in_r²SCAN": {"point_group_within_0.04_Å": "3m", "in_words": "One Cr lies between the sites, with 3 B at 2.16 Å, 3 As at 2.25 Å and 1 As at 2.82 Å. The largest moments, in μB, are 3.31 on Cr, 0.19 on As, 0.19 on As and 0.19 on As.", "nearest_atoms_Å": ["Cr 0.00 0.00 0.00", "B 2.04 0.49 0.49", "B -0.49 0.49 -2.04", "B -0.49 -2.04 0.49", "As -1.92 -0.83 -0.83", "As 0.83 1.92 -0.83", "As 0.83 -0.83 1.92", "As -1.63 1.63 1.63"]}, "Bader_charges_and_volumes_in_r²SCAN": "Cr +0.80 e and 10.1 Å³", "elastic_dipole_eV": {"r²SCAN": [17.5, 17.5, 17.5, -3.8, 3.8, 3.8], "HSE06": [17.8, 17.8, 17.8, -4.1, 4.1, 4.1], "PBEsol": [16.2, 16.2, 16.2, -3.4, 3.4, 3.4]}, "relaxation_volume_Å3": {"r²SCAN": 19.9, "HSE06": 19.6, "PBEsol": 18.5}, "relaxation_volume_with_the_Fermi_level_at_the_conduction_band_Å3": {"r²SCAN": 18.8, "HSE06": 18.5, "PBEsol": 17.3}}, "hop": {"largest_moves_between_its_ends": "Cr by (-1.2, 1.2, 1.2) Å", "barrier_eV": {"r²SCAN": 1.7, "HSE06": 1.73, "PBEsol": 1.77}, "migration_dipole_eV": {"r²SCAN": [4.4, 4.4, 4.4, -3.8, 3.8, 3.8], "HSE06": [4.1, 4.1, 4.1, -4.1, 4.1, 4.1], "PBEsol": [4.8, 4.8, 4.8, -3.4, 3.4, 3.4]}, "migration_volume_Å3": {"r²SCAN": 5.0, "HSE06": 4.5, "PBEsol": 5.5}, "slopes_of_the_barrier": {"meV_per_%_of_biaxial_strain": {"(0 0 1), (0 1 0), (1 0 0)": {"r²SCAN": -68, "HSE06": -62, "PBEsol": -71}}, "meV_per_%_of_strain_under_uniaxial_stress": {"[1 1 0], [0 1 -1], [1 0 1]": {"r²SCAN": -72, "HSE06": -72, "PBEsol": -70}, "[1 -1 0], [1 0 -1], [0 1 1]": {"r²SCAN": 5, "HSE06": 11, "PBEsol": 0}}}, "classical_rates_with_an_assumed_prefactor_of_1e13_per_s": {"at_400_°C": {"log10_of_hops_per_s": {"r²SCAN": 0.3, "HSE06": 0.1, "PBEsol": -0.3}, "factor_at_1_GPa_of_pressure": {"r²SCAN": 0.58, "HSE06": 0.62, "PBEsol": 0.55}, "range_of_the_methods_in_decades": 0.5}}}, "agreement_of_the_methods": "Each of the defect's volumes and slopes has 3 methods. Of the 8 that aren't close to zero, they agree on every sign, and their range is a median 14% of the largest size.", "series_in_r²SCAN": {"hydrostatic_pressure": {"volume_change_%": [-1.5, 0.0, 1.5], "pressure_GPa": [2.18, 0.0, -2.04], "lowest_form": {"mean_distance_from_Cr_to_its_4_nearest_B_Å": [2.155, 2.165, 2.176]}, "saddle": {"mean_distance_from_Cr_to_its_3_nearest_B_Å": [2.144, 2.158, 2.171]}, "barrier_eV": [1.766, 1.699, 1.634]}, "biaxial_strain_on_(0 0 1)_unless_another_is_named": {"strain_%": [-2.0, -1.0, 0.0, 1.0, 2.0], "stress_GPa": [-7.02, -3.38, 0.0, 3.12, 6.01], "volume_change_per_unit_strain": 1.54, "lowest_form": {"mean_distance_from_Cr_to_its_4_nearest_B_Å": [2.145, 2.155, 2.165, 2.176, 2.186]}, "saddle": {"mean_distance_from_Cr_to_its_3_nearest_B_Å": [2.13, 2.143, 2.158, 2.172, 2.186]}, "barrier_eV": [1.833, 1.767, 1.699, 1.63, 1.562]}, "uniaxial_stress_along_[1 1 0]_unless_another_is_named": {"strain_%": [-1.0, 0.0, 1.0], "stress_GPa": [-3.29, 0.0, 3.1], "volume_change_per_unit_strain": 0.76, "lowest_form": {"mean_distance_from_Cr_to_its_4_nearest_B_Å": [2.16, 2.165, 2.17]}, "saddle": {"direction": ["[1 -1 0]", null, "[1 1 0]"], "mean_distance_from_Cr_to_its_3_nearest_B_Å": [2.154, 2.158, 2.168]}, "barrier_eV": [1.692, 1.699, 1.629]}}, "run_times": ["r²SCAN relaxation and search for lower states of the perfect supercell, in the DFT code (256 atoms): 246 s on 32 vCPUs (AMD EPYC).", "r²SCAN relaxation and search for lower states, in the DFT code (257 atoms): 419 s on 32 vCPUs (AMD EPYC 9755).", "r²SCAN relaxations and searches for lower states under strain of the perfect supercell, in the DFT code, 4 runs (256 atoms): 313 to 777 s each on 32 vCPUs (AMD EPYC).", "r²SCAN relaxations and searches for lower states under strain, in the DFT code (257 atoms): 3,041 s on 32 vCPUs (Intel Xeon 6975P-C).", "r²SCAN saddle search and search for lower states, in the DFT code (257 atoms): 1,978 s on 32 vCPUs (Intel Xeon 6975P-C).", "r²SCAN saddle searches and searches for lower states under strain, in the DFT code (257 atoms): 4,158 s on 32 vCPUs (AMD EPYC 9755).", "HSE06 relaxation and search for lower states of the perfect supercell, in the DFT code (256 atoms): 41 s on one H200.", "HSE06 relaxation and search for lower states, in the DFT code (257 atoms): 54 s on one H100.", "HSE06 saddle search and search for lower states, in the DFT code (257 atoms): 61 s on one H100.", "PBEsol relaxation and search for lower states of the perfect supercell, in the DFT code (256 atoms): 328 s on 16 vCPUs (AMD EPYC 9755).", "PBEsol relaxation and search for lower states, in the DFT code (257 atoms): 410 s on 16 vCPUs (AMD EPYC 9755).", "PBEsol saddle search and search for lower states, in the DFT code (257 atoms): 710 s on 16 vCPUs (AMD EPYC 9755)."]}